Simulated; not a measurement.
{"formula": "CsTm5Te8", "space_group": "C2/m", "property": "refractive index and optical absorption", "method": {"name": "r²SCAN+rVV10 by independent particles, moved to HSE06's gap, without excitons, local fields, phonons or spin–orbit coupling", "program": "our DFT code", "known_error": "We have no test with 4f electrons held in the core, and in our tests on 54 other crystals with direct gaps over 1.2 eV, it missed the refractive index measured below the gap by 3% on average."}, "notes": ["If p, d or f levels of Te form a band edge, spin–orbit coupling mixes them, which can brighten a weak or forbidden transition, though not one that parity forbids, and can shrink the spread between polarisations. The 4f electrons of Tm are held in the core, so every transition from or to them is missing, and the real crystal can absorb light below these onsets.", "The onsets share the error of HSE06's gap. In our tests on six semiconductors with 4f electrons in the core, HSE06's gap was narrower than the measured one, mostly an edge of absorption, by 0.35 eV on average and by up to 0.6.", "Coordinates of k are in the reciprocal axes of the conventional cell.", "The remaining notes are on the crystal's structure and ground state.", "Tm is calculated as trivalent, with its 4f electrons held in the core, so their moment and levels are left out. Its PAW file is pslibrary's, regenerated with an added f projector that was set by agreement with VASP.", "Tm's empty 4f level may really lie below the conduction band, and narrow the gap.", "Without spin–orbit coupling, a narrow gap in r²SCAN+rVV10 of a compound of Sb, Te, Hg or Tl can be too wide as well as too narrow.", "With spin–orbit coupling a gap in r²SCAN+rVV10 is usually too narrow, so it needn't be nearer the real one than the gap without.", "The ground state's values with spin–orbit coupling are our DFT code's without it, plus the changes that VASP finds in r²SCAN, since our DFT code can't add it with our PAW files that hold 4f electrons in the core."], "caution": "Some of these results are doubtful; see the notes after them.", "structure": {"cell": {"a": 22.102, "b": 4.311, "c": 10.604, "beta": 103.79}, "sites": [["Cs", "2a", 0, 0, 0], ["Tm", "2d", 0, 0.5, 0.5], ["Tm", "4i", 0.156, 0, 0.4712], ["Tm", "4i", 0.2041, 0, 0.8459], ["Te", "4i", 0.0751, 0, 0.6645], ["Te", "4i", 0.2649, 0, 0.3434], ["Te", "4i", 0.3358, 0, -0.0009], ["Te", "4i", 0.4157, 0, 0.6878]], "relaxed_in": "r²SCAN+rVV10", "starting_structure": "a calculated one from the Alexandria database"}, "values": {"refractive_index_at_long_wavelengths": 2.73, "electronic_permittivity": 7.43, "refractive_index_at_589_nm": 3.18, "refractive_index_at_589_nm_by_polarisation": {"at 13° from c": 3.07, "at 27° from a": 3.19, "along b": 3.28}, "birefringence_at_long_wavelengths": 0.109, "birefringence_at_589_nm": 0.207, "abbe_number": null, "onset_of_direct_absorption_at_1_per_μm_eV": 1.88, "onset_above_band_gap_eV": 0.45, "onset_of_direct_absorption_at_10_per_μm_eV": 2.55, "direct_absorption_at_589_nm_per_μm": 0.92, "efficiency_of_an_ideal_solar_cell_0.5_μm_thick_by_direct_absorption_percent": 16.6}, "ground_state": {"method": "r²SCAN+rVV10", "program": "our DFT code", "energy_above_hull_meV_per_atom": 1, "magnetic_order_without_4f_moments": "none"}, "notes_on_the_results": {"notes": ["Every transition is moved up by 0.31 eV, which makes the least direct gap 1.62 eV, as in HSE06. The band gap in HSE06 is 1.43 eV, and without phonons nothing is absorbed between the two.", "The transition across r²SCAN+rVV10's least direct gap, at a point near k = (0.24, 0, 0), is weak: its Kane energy 2|p|²/m is 0.03 eV, as a mean over polarisations. The first transition at that point whose mean Kane energy is 1 eV or more lies 0.85 eV higher.", "Some polarisation reaches 1 per μm at 1.82 eV, and at 2.34 eV all of them do, a spread of 0.53 eV. The first polarisation lies along b and the last at 10° from a, 90° apart. In between, the strongest absorption falls back to 1.5 per μm, at 2.14 eV.", "Up to 9 eV, the mean ε₂, smoothed by 0.1 eV, has peaks of 8.9 at 3.3 eV and 9.2 at 6.0 eV.", "Light of 589 nm lies above the direct gap, so the index there is the real part of a complex one, which we haven't tested and which can change fast with the wavelength. The mean index rises by 0.7702 from 656 to 486 nm, for an Abbe number of 2.8, which doesn't count, since the crystal absorbs at or near those wavelengths.", "Sunlight (AM1.5G) offers 31.6 mA/cm² above the band gap of 1.43 eV, of which a film 500 nm thick on a mirror, with no reflection at its front, absorbs 16.1 by direct transitions. With only the radiative loss of a perfect absorber with that gap, a film's efficiency would be 16.6%.", "Spin–orbit coupling, which is left out, narrows the least direct gap by an estimated 0.26 eV, and may move the onsets by as much. The absorption at 589 nm could then be much stronger.", "The remaining notes are on the crystal's structure and ground state.", "The ground state's band edges weren't searched for again with spin–orbit coupling, so its gap with that may be too wide."]}, "run_times": {"this_property": ["Our DFT code, HSE06 single point with band energies (14 atoms, 48 k-points, bands at 5 k-points): 1.7 h on 32 vCPUs (Intel Xeon).", "Our DFT code, r²SCAN+rVV10 single point with independent-particle optics (14 atoms, 60 k-points, 205 bands, k·p interpolation between the k-points): 60 s on 16 vCPUs (Intel Xeon).", "Our DFT code, r²SCAN+rVV10 single point with independent-particle optics (14 atoms, 60 k-points, 1 k-point for the optics, 49 empty bands): 25 s on 16 vCPUs (Intel Xeon).", "Together these used 56 vCPU-hours."]}}